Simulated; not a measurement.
{"formula": "ZrPd4Zn2In", "space_group": "P4/mmm", "property": "Bader charges", "method": {"name": "r²SCAN, with Bader's analysis of the density", "program": "our DFT code", "known_error": "In our tests on over 100 crystals, our DFT code's and VASP's mean charges of an element differed by 0.01 e in the median, and by about 0.3 e at most, in perchlorates, where our DFT code's match a calculation with all the electrons."}, "notes": ["A Bader charge is not an oxidation state: in a salt it's usually smaller, and in an alloy it also counts how the atoms share the space.", "Our own script averages the atoms' charges, and gives any maximum of the density on a bond between two like atoms of a non-metal or metalloid to those atoms.", "Electrons between the atoms, as in an electride, count as an atom's unless the density has a maximum there."], "values": {"mean_charges_e": {"Zr": 1.74, "Pd": -0.76, "Zn": 0.3, "In": 0.7}, "mean_basin_volumes_Å3": {"Zr": 13.0, "Pd": 18.6, "Zn": 12.9, "In": 15.2}}, "structure": {"cell": {"a": 4.613, "c": 6.025}, "sites": [["Zr", "1a", 0, 0, 0], ["Pd", "4i", 0, 0.5, 0.2543], ["Zn", "1b", 0, 0, 0.5], ["Zn", "1c", 0.5, 0.5, 0], ["In", "1d", 0.5, 0.5, 0.5]], "relaxed_in": "r²SCAN", "starting_structure": "a calculated one from the Open Quantum Materials Database"}, "ground_state": {"method": "r²SCAN", "program": "our DFT code", "energy_above_hull_meV_per_atom": 75, "magnetic_order": "none"}, "run_times": {"this_property": ["Our DFT code, r²SCAN single point with Bader charges (8 atoms, 720 k-points): 25 s on 4 vCPUs (AMD EPYC)."]}}